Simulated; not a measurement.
{"material": "amorphous Al₀.₆Sr₀.₄O₁.₃ on Ge", "family": "amorphous insulators on silicon, germanium and other cubic channels", "design": {"channel": "Ge", "host": "Al", "guest": "Sr", "share": 0.4, "nitrogen": 0}, "what": "one periodic stack of amorphous Al₀.₆Sr₀.₄O₁.₃ and Ge(001), with two interfaces", "formula": "Al36Sr24Ge88O94", "method": "A stack is periodic, with two abrupt interfaces on Ge(001), and has no native oxide, interlayer, hydrogen or fixed charge. The insulator has just enough extra anions to take the electrons of the faces' cut bonds. The insulator was melted and quenched between the faces by the learned potential PET-MAD, with every mass set to 25 u, under restraints that keep the channel whole, its back bonds free of anions, the anions apart and the film unpolarised. Then r²SCAN relaxed it for up to about eight steps at one k-point, with the channel's inner planes held, and lined up the two sides by the potentials at their atoms. The insulator's edges are medians over 6 cells of the glass alone, which PET-MAD quenched and r²SCAN relaxed. They are from PBE0 with 1/ε∞ of exact exchange, in one snapshot of PET-MAD's zero-point and 300 K vibrations. The channel's edges are HSE06's at r²SCAN's lattice, with the valence edge raised as spin–orbit coupling raises r²SCAN's. The code is our DFT code, but for the channel's lattice and spin–orbit shift and the glass's ε∞, which are VASP's.", "check_against_measurements": {"summary": "This method failed its check, against internal photoemission from one group on 12 channels and photoemission from seven groups on silicon. Between channels, a change in the insulator's conduction edge over the channel's valence edge was 0.68 eV off (root mean square), where 0.5 was allowed and predicting no change gives 0.70. A change of insulator was 0.69 eV off for electrons, against 0.64, and 0.87 for holes, against 0.92. Without silica, both were about twice as far off as predicting no change. Against internal photoemission, the conduction edges of insulators other than silica lay 0.5 eV too low on silicon, on average, and 0.5 eV too high on germanium. Barriers for holes were 0.7 eV too high on average, and Al₂O₃'s and HfO₂'s on silicon 0.9 to 2.3 eV too high. Nine of the alloy channels weren't compared, SiGe among them. The channel's gap, which the barrier for electrons subtracts, is unchecked, as are the density, the permittivity and the bonds.", "properties": {}}, "caveats": ["The potential feels no long-range field, and it sets where the ions near the interface end up, and so the interface's dipole. Melting eight pairs again in r²SCAN moved their mean barriers by up to 0.7 eV, and the standard errors leave that out.", "A stack has a gap if r²SCAN gives it over 0.3 eV at its one k-point. The others are averaged in, and the mean is unsound if they are the majority.", "By our own rule, a cell is partly crystallised if its cations' strongest Bragg peak is over half a perfect crystal's. Glassy ones have 0.15 to 0.4 of it, and some lie between.", "The hybrid's gaps of these glasses can miss those of real films by about 2 eV either way. Silica's is 9.9 eV against a measured 8.9 (Afanas'ev and Stesmans, 2000)."], "against_photoemission": "This very pair wasn't compared. In the check's Al₂O₃ on Ge, the insulator's conduction edge over the channel's valence edge is 0.58 eV above one group's measured value, and the barrier for holes is 0.48 eV above what follows from that group's gap of the insulator. This design may miss by another amount.", "this_stack": {"electron_barrier_ev": 2.8, "hole_barrier_ev": 2.739, "r2scan_gap_at_one_k_point_ev": 0.86}, "mean_of_all_stacks": {"electron_barrier_ev": 2.557, "hole_barrier_ev": 2.981, "percent_with_a_gap": 100.0}, "partly_crystallised": false, "strongest_bragg_peak_of_the_cations": 0.149, "mean_atom_of_the_channel_faces": {"bonds_to_insulator_anions": 2.062, "bonds_to_insulator_cations": 0.0, "bonds_along_the_face": 0.0, "share_with_under_four_bonds": 0.0}, "largest_force_left_ev_angstrom": 0.353, "quench_ps": 13.8, "structure_from_learned_potential": {"lattice_angstrom": [[11.361, 0.0, 0.0], [0.0, 11.361, 0.0], [0.0, 0.0, 34.751]], "sites_fractional": [["Ge", 0.026, 0.0299, 0.4192], ["Ge", 0.2491, 0.2249, 0.4086], ["Ge", 1.0, 0.4654, 0.4089], ["Ge", 0.2811, 0.7764, 0.4116], ["Ge", 0.4961, 0.975, 0.4083], ["Ge", 0.7763, 0.278, 0.4077], ["Ge", 0.5268, 0.5279, 0.4109], ["Ge", 0.7478, 0.722, 0.4023], ["Ge", 0.1379, 0.3641, 0.3675], ["Ge", 0.3818, 0.1139, 0.3677], ["Ge", 0.128, 0.8818, 0.3736], ["Ge", 0.3813, 0.632, 0.3696], ["Ge", 0.6286, 0.3817, 0.3688], ["Ge", 0.8829, 0.1237, 0.3718], ["Ge", 0.6301, 0.8653, 0.3663], ["Ge", 0.8867, 0.6068, 0.3665], ["Ge", 0.0016, 0.248, 0.3277], ["Ge", 0.2483, 0.998, 0.3277], ["Ge", 0.0042, 0.7524, 0.33], ["Ge", 0.2551, 0.5028, 0.329], ["Ge", 0.5019, 0.251, 0.329], ["Ge", 0.754, 0.0012, 0.3292], ["Ge", 0.5005, 0.7498, 0.3259], ["Ge", 0.7514, 0.4981, 0.3257], ["Ge", 0.125, 0.125, 0.2861], ["Ge", 0.375, 0.375, 0.2861], ["Ge", 0.125, 0.625, 0.2861], ["Ge", 0.375, 0.875, 0.2861], ["Ge", 0.625, 0.125, 0.2861], ["Ge", 0.875, 0.375, 0.2861], ["Ge", 0.625, 0.625, 0.2861], ["Ge", 0.875, 0.875, 0.2861], ["Ge", 0.0, 0.0, 0.2452], ["Ge", 0.25, 0.25, 0.2452], ["Ge", 0.0, 0.5, 0.2452], ["Ge", 0.25, 0.75, 0.2452], ["Ge", 0.5, 0.0, 0.2452], ["Ge", 0.75, 0.25, 0.2452], ["Ge", 0.5, 0.5, 0.2452], ["Ge", 0.75, 0.75, 0.2452], ["Ge", 0.125, 0.375, 0.2043], ["Ge", 0.375, 0.125, 0.2043], ["Ge", 0.125, 0.875, 0.2043], ["Ge", 0.375, 0.625, 0.2043], ["Ge", 0.625, 0.375, 0.2043], ["Ge", 0.875, 0.125, 0.2043], ["Ge", 0.625, 0.875, 0.2043], ["Ge", 0.875, 0.625, 0.2043], ["Ge", 0.0, 0.25, 0.1635], ["Ge", 0.25, 0.0, 0.1635], ["Ge", 0.0, 0.75, 0.1635], ["Ge", 0.25, 0.5, 0.1635], ["Ge", 0.5, 0.25, 0.1635], ["Ge", 0.75, 0.0, 0.1635], ["Ge", 0.5, 0.75, 0.1635], ["Ge", 0.75, 0.5, 0.1635], ["Ge", 0.125, 0.125, 0.1226], ["Ge", 0.375, 0.375, 0.1226], ["Ge", 0.125, 0.625, 0.1226], ["Ge", 0.375, 0.875, 0.1226], ["Ge", 0.625, 0.125, 0.1226], ["Ge", 0.875, 0.375, 0.1226], ["Ge", 0.625, 0.625, 0.1226], ["Ge", 0.875, 0.875, 0.1226], ["Ge", 0.9958, 0.004, 0.0819], ["Ge", 0.2459, 0.2581, 0.0785], ["Ge", 0.9972, 0.5051, 0.0805], ["Ge", 0.253, 0.7491, 0.084], ["Ge", 0.4977, 0.0087, 0.0814], ["Ge", 0.7387, 0.2604, 0.0833], ["Ge", 0.503, 0.4981, 0.0793], ["Ge", 0.7492, 0.753, 0.0799], ["Ge", 0.1192, 0.3855, 0.0363], ["Ge", 0.3718, 0.13, 0.0383], ["Ge", 0.1265, 0.8733, 0.0464], ["Ge", 0.3754, 0.6341, 0.0406], ["Ge", 0.6071, 0.3563, 0.0366], ["Ge", 0.8662, 0.1367, 0.045], ["Ge", 0.6255, 0.8886, 0.0408], ["Ge", 0.8764, 0.6321, 0.038], ["Ge", 0.9697, 0.2654, 0.0006], ["Ge", 0.2543, 0.9814, 0.0037], ["Ge", 0.0164, 0.7616, 0.0002], ["Ge", 0.2174, 0.5504, 0.0], ["Ge", 0.4775, 0.2026, 0.9797], ["Ge", 0.7382, 0.0304, 0.9992], ["Ge", 0.4774, 0.7893, 0.0024], ["Ge", 0.7616, 0.4769, 0.0049], ["Al", 0.2469, 0.9845, 0.6897], ["Sr", 0.8554, 0.5229, 0.7356], ["Al", 0.1311, 0.5444, 0.7777], ["O", 0.4318, 0.0212, 0.786], ["Sr", 0.6074, 0.6041, 0.5052], ["Sr", 0.0427, 0.8023, 0.7147], ["O", 0.9869, 0.5188, 0.7928], ["O", 0.9413, 0.1618, 0.6598], ["O", 0.6387, 0.6314, 0.4295], ["O", 0.4729, 0.4259, 0.5318], ["O", 0.1659, 0.9196, 0.5026], ["Al", 0.6757, 0.0939, 0.9251], ["Al", 0.8471, 0.7547, 0.5511], ["O", 0.5575, 0.2427, 0.701], ["Al", 0.4172, 0.4616, 0.9358], ["Al", 0.5451, 0.3773, 0.7288], ["O", 0.9583, 0.0022, 0.4647], ["O", 0.7949, 0.703, 0.5071], ["O", 0.1701, 0.0456, 0.9651], ["O", 0.2242, 0.2433, 0.9052], ["Al", 0.0293, 0.9784, 0.5114], ["O", 0.0808, 0.4075, 0.8627], ["O", 0.1858, 0.6661, 0.8074], ["Al", 0.6336, 0.6507, 0.9384], ["O", 0.3772, 0.7023, 0.8633], ["Al", 0.7399, 0.6083, 0.861], ["O", 0.3643, 0.5589, 0.6306], ["O", 0.1422, 0.6099, 0.5197], ["O", 0.6178, 0.9836, 0.8976], ["O", 0.8442, 0.7994, 0.4314], ["O", 0.4045, 0.7588, 0.7756], ["O", 0.7152, 0.2493, 0.4526], ["Sr", 0.0145, 0.7252, 0.4721], ["Sr", 0.9975, 0.0349, 0.6013], ["O", 0.7274, 0.7859, 0.5819], ["Al", 0.6996, 0.111, 0.5602], ["Sr", 0.9169, 0.5837, 0.6371], ["Al", 0.9754, 0.0571, 0.6947], ["O", 0.2847, 0.5048, 0.957], ["Sr", 0.5964, 0.619, 0.7818], ["O", 0.6028, 0.5498, 0.8489], ["O", 0.7899, 0.9597, 0.8081], ["O", 0.2492, 0.9062, 0.7343], ["Sr", 0.1124, 0.2719, 0.689], ["O", 0.2575, 0.3836, 0.5042], ["Al", 0.5873, 0.8449, 0.5731], ["Al", 0.7699, 0.8265, 0.7027], ["Sr", 0.8581, 0.3311, 0.9101], ["O", 0.3769, 0.4475, 0.8868], ["Al", 0.4019, 0.3688, 0.4823], ["O", 0.2599, 0.0022, 0.8919], ["O", 0.711, 0.5461, 0.9638], ["O", 0.0552, 0.1133, 0.5347], ["Sr", 0.9848, 0.0326, 0.7925], ["Sr", 0.3067, 0.3952, 0.5779], ["O", 0.2122, 0.4186, 0.7743], ["O", 0.999, 0.4576, 0.6891], ["Sr", 0.4686, 0.2468, 0.8791], ["O", 0.8038, 0.0256, 0.9511], ["Al", 0.5201, 0.2845, 0.5436], ["Sr", 0.9004, 0.2463, 0.5167], ["Al", 0.1762, 0.2785, 0.8584], ["Al", 0.0611, 0.7565, 0.8221], ["O", 0.7169, 0.7983, 0.7504], ["Al", 0.3374, 0.6847, 0.8142], ["O", 0.1499, 0.662, 0.6622], ["Sr", 0.802, 0.8875, 0.8798], ["Sr", 0.187, 0.5741, 0.8963], ["O", 0.1046, 0.897, 0.8351], ["O", 0.6844, 0.226, 0.9022], ["O", 0.4433, 0.3325, 0.7649], ["O", 0.021, 0.4223, 0.5301], ["Al", 0.1321, 0.4695, 0.4963], ["O", 0.1426, 0.1322, 0.4344], ["O", 0.9648, 0.7953, 0.7833], ["O", 0.5014, 0.2349, 0.4952], ["Al", 0.3479, 0.4028, 0.7965], ["O", 0.8587, 0.7041, 0.6917], ["Al", 0.1243, 0.0112, 0.8677], ["O", 0.3942, 0.3083, 0.6439], ["Sr", 0.2604, 0.1159, 0.5092], ["O", 0.562, 0.7712, 0.9605], ["O", 0.6506, 0.8412, 0.6712], ["Sr", 0.6125, 0.6297, 0.6434], ["Al", 0.4529, 0.0736, 0.5917], ["Sr", 0.336, 0.6947, 0.7073], ["O", 0.7644, 0.7088, 0.8233], ["O", 0.4918, 0.0682, 0.643], ["O", 0.3399, 0.2718, 0.4455], ["O", 0.3098, 0.2912, 0.8305], ["O", 0.4871, 0.9216, 0.7164], ["O", 0.4837, 0.3363, 0.9539], ["Al", 0.05, 0.555, 0.5567], ["O", 0.2565, 0.7477, 0.5909], ["Al", 0.9775, 0.5128, 0.843], ["Al", 0.1263, 0.538, 0.6925], ["O", 0.8321, 0.1313, 0.5822], ["Sr", 0.4381, 0.8837, 0.9067], ["Al", 0.2253, 0.6268, 0.6194], ["O", 0.1365, 0.5196, 0.5972], ["Al", 0.4382, 0.1883, 0.6732], ["O", 0.3923, 0.8775, 0.4308], ["O", 0.7225, 0.7, 0.9014], ["O", 0.5865, 0.0079, 0.5723], ["Al", 0.3777, 0.4454, 0.6658], ["Al", 0.2577, 0.1123, 0.9271], ["O", 0.1164, 0.6555, 0.9769], ["Al", 0.3916, 0.9062, 0.7566], ["O", 0.6682, 0.4468, 0.748], ["O", 0.2249, 0.7132, 0.4521], ["O", 0.0995, 0.9792, 0.6723], ["O", 0.87, 0.3775, 0.9821], ["O", 0.5059, 0.5811, 0.9215], ["O", 0.3611, 0.8812, 0.9813], ["O", 0.0002, 0.0084, 0.899], ["O", 0.5776, 0.0287, 0.4482], ["O", 0.6444, 0.2543, 0.5693], ["O", 0.0202, 0.6576, 0.8591], ["Al", 0.99, 0.0233, 0.9486], ["Al", 0.3415, 0.8576, 0.6103], ["O", 0.4965, 0.8282, 0.616], ["O", 0.0476, 0.1226, 0.7347], ["Sr", 0.7503, 0.2703, 0.6371], ["O", 0.4073, 0.1179, 0.9421], ["O", 0.7438, 0.476, 0.6381], ["O", 0.8412, 0.4916, 0.8646], ["O", 0.7135, 0.0985, 0.5102], ["O", 0.408, 0.2017, 0.5666], ["O", 0.4752, 0.4839, 0.4566], ["O", 0.2419, 0.4426, 0.688], ["O", 0.9774, 0.8786, 0.9699], ["O", 0.1402, 0.6213, 0.7345], ["O", 0.8947, 0.3637, 0.4277], ["O", 0.3072, 0.1286, 0.6952], ["O", 0.5213, 0.7794, 0.5331], ["O", 0.869, 0.9507, 0.7087], ["O", 0.3999, 0.5409, 0.8131], ["O", 0.9425, 0.6518, 0.5718], ["Al", 0.6175, 0.1541, 0.4746], ["Al", 0.4633, 0.5661, 0.8681], ["Sr", 0.6283, 0.033, 0.7603], ["O", 0.4826, 0.4983, 0.6988], ["Sr", 0.2992, 0.768, 0.5179], ["Sr", 0.7487, 0.901, 0.4825], ["O", 0.3324, 0.9831, 0.5821], ["O", 0.9277, 0.886, 0.5359], ["O", 0.3349, 0.8844, 0.6608], ["O", 0.114, 0.1444, 0.8388], ["Al", 0.5121, 0.9145, 0.665], ["O", 0.0636, 0.5106, 0.4524], ["Al", 0.8099, 0.8156, 0.7905], ["O", 0.6199, 0.1226, 0.9749], ["O", 0.9816, 0.1816, 0.9582], ["Sr", 0.2816, 0.1617, 0.7722]]}, "structure_after_r2scan": {"lattice_angstrom": [[11.361, 0.0, 0.0], [0.0, 11.361, 0.0], [0.0, 0.0, 34.751]], "sites_fractional": [["Ge", 0.0265, 0.0356, 0.4197], ["Ge", 0.2497, 0.2244, 0.4058], ["Ge", 0.9977, 0.465, 0.4049], ["Ge", 0.2914, 0.776, 0.4105], ["Ge", 0.499, 0.9806, 0.4059], ["Ge", 0.7751, 0.2798, 0.4068], ["Ge", 0.5307, 0.5277, 0.4116], ["Ge", 0.7531, 0.7201, 0.4038], ["Ge", 0.1367, 0.363, 0.3655], ["Ge", 0.381, 0.1139, 0.3654], ["Ge", 0.1286, 0.8793, 0.3753], ["Ge", 0.3879, 0.631, 0.3692], ["Ge", 0.6275, 0.3821, 0.3689], ["Ge", 0.8822, 0.1253, 0.3722], ["Ge", 0.6361, 0.8649, 0.3671], ["Ge", 0.8851, 0.608, 0.365], ["Ge", 0.9999, 0.2467, 0.3267], ["Ge", 0.246, 0.9952, 0.3272], ["Ge", 0.0044, 0.7535, 0.3293], ["Ge", 0.2564, 0.5036, 0.3281], ["Ge", 0.5024, 0.2519, 0.3278], ["Ge", 0.7554, 0.0015, 0.3286], ["Ge", 0.5044, 0.7515, 0.3256], ["Ge", 0.7495, 0.4974, 0.325], ["Ge", 0.125, 0.125, 0.2861], ["Ge", 0.375, 0.375, 0.2861], ["Ge", 0.125, 0.625, 0.2861], ["Ge", 0.375, 0.875, 0.2861], ["Ge", 0.625, 0.125, 0.2861], ["Ge", 0.875, 0.375, 0.2861], ["Ge", 0.625, 0.625, 0.2861], ["Ge", 0.875, 0.875, 0.2861], ["Ge", 0.0, 0.0, 0.2452], ["Ge", 0.25, 0.25, 0.2452], ["Ge", 0.0, 0.5, 0.2452], ["Ge", 0.25, 0.75, 0.2452], ["Ge", 0.5, 0.0, 0.2452], ["Ge", 0.75, 0.25, 0.2452], ["Ge", 0.5, 0.5, 0.2452], ["Ge", 0.75, 0.75, 0.2452], ["Ge", 0.125, 0.375, 0.2043], ["Ge", 0.375, 0.125, 0.2043], ["Ge", 0.125, 0.875, 0.2043], ["Ge", 0.375, 0.625, 0.2043], ["Ge", 0.625, 0.375, 0.2043], ["Ge", 0.875, 0.125, 0.2043], ["Ge", 0.625, 0.875, 0.2043], ["Ge", 0.875, 0.625, 0.2043], ["Ge", 0.0, 0.25, 0.1635], ["Ge", 0.25, 0.0, 0.1635], ["Ge", 0.0, 0.75, 0.1635], ["Ge", 0.25, 0.5, 0.1635], ["Ge", 0.5, 0.25, 0.1635], ["Ge", 0.75, 0.0, 0.1635], ["Ge", 0.5, 0.75, 0.1635], ["Ge", 0.75, 0.5, 0.1635], ["Ge", 0.125, 0.125, 0.1226], ["Ge", 0.375, 0.375, 0.1226], ["Ge", 0.125, 0.625, 0.1226], ["Ge", 0.375, 0.875, 0.1226], ["Ge", 0.625, 0.125, 0.1226], ["Ge", 0.875, 0.375, 0.1226], ["Ge", 0.625, 0.625, 0.1226], ["Ge", 0.875, 0.875, 0.1226], ["Ge", 0.9957, 0.0024, 0.0823], ["Ge", 0.2447, 0.2578, 0.0787], ["Ge", 0.9949, 0.5028, 0.0797], ["Ge", 0.2522, 0.7482, 0.084], ["Ge", 0.4988, 0.0073, 0.0817], ["Ge", 0.7384, 0.2598, 0.0829], ["Ge", 0.5022, 0.4961, 0.0795], ["Ge", 0.7494, 0.7504, 0.0804], ["Ge", 0.1126, 0.3775, 0.0347], ["Ge", 0.3693, 0.1253, 0.0393], ["Ge", 0.1236, 0.8705, 0.0463], ["Ge", 0.369, 0.6263, 0.0402], ["Ge", 0.6011, 0.3514, 0.0363], ["Ge", 0.8605, 0.1287, 0.0444], ["Ge", 0.6197, 0.88, 0.0412], ["Ge", 0.8678, 0.6257, 0.0367], ["Ge", 0.9616, 0.2515, 0.9985], ["Ge", 0.2573, 0.9745, 0.0051], ["Ge", 0.0075, 0.7586, 0.0022], ["Ge", 0.2072, 0.5457, 0.9991], ["Ge", 0.4572, 0.1936, 0.9782], ["Ge", 0.7189, 0.0279, 0.0003], ["Ge", 0.4753, 0.7769, 0.0024], ["Ge", 0.7537, 0.4685, 0.0028], ["Al", 0.2254, 0.9793, 0.685], ["Sr", 0.8171, 0.5603, 0.7323], ["Al", 0.1052, 0.5291, 0.7709], ["O", 0.4207, 0.9991, 0.7764], ["Sr", 0.6002, 0.5864, 0.508], ["Sr", 0.0304, 0.7978, 0.7113], ["O", 0.9622, 0.493, 0.7858], ["O", 0.9135, 0.1662, 0.6677], ["O", 0.6429, 0.6292, 0.4295], ["O", 0.4637, 0.421, 0.5413], ["O", 0.1459, 0.8954, 0.5008], ["Al", 0.6404, 0.0733, 0.9245], ["Al", 0.8251, 0.7565, 0.548], ["O", 0.5357, 0.2432, 0.6927], ["Al", 0.3959, 0.4511, 0.9338], ["Al", 0.5142, 0.3728, 0.722], ["O", 0.9566, 0.0186, 0.466], ["O", 0.7454, 0.73, 0.5068], ["O", 0.1776, 0.0488, 0.9694], ["O", 0.2122, 0.2233, 0.9005], ["Al", 0.0184, 0.9691, 0.5135], ["O", 0.0576, 0.3825, 0.857], ["O", 0.1559, 0.6449, 0.8033], ["Al", 0.6199, 0.6279, 0.9348], ["O", 0.3474, 0.6814, 0.8606], ["Al", 0.7145, 0.5843, 0.8546], ["O", 0.3259, 0.5376, 0.625], ["O", 0.1344, 0.6026, 0.5155], ["O", 0.5902, 0.9555, 0.8988], ["O", 0.857, 0.7922, 0.4325], ["O", 0.3729, 0.739, 0.7733], ["O", 0.714, 0.2522, 0.452], ["Sr", 0.0449, 0.7295, 0.4649], ["Sr", 0.9787, 0.049, 0.6057], ["O", 0.7269, 0.7658, 0.588], ["Al", 0.6908, 0.0965, 0.5606], ["Sr", 0.8601, 0.5955, 0.628], ["Al", 0.9651, 0.0566, 0.6983], ["O", 0.2649, 0.5014, 0.9543], ["Sr", 0.5586, 0.6064, 0.7775], ["O", 0.5743, 0.5304, 0.8444], ["O", 0.7639, 0.9345, 0.8062], ["O", 0.2274, 0.8979, 0.7297], ["Sr", 0.0417, 0.3004, 0.708], ["O", 0.2557, 0.3804, 0.499], ["Al", 0.5856, 0.8211, 0.5784], ["Al", 0.7626, 0.8436, 0.7], ["Sr", 0.8001, 0.335, 0.9123], ["O", 0.3538, 0.4296, 0.8853], ["Al", 0.3977, 0.3627, 0.4785], ["O", 0.2304, 0.9775, 0.8941], ["O", 0.7019, 0.5166, 0.9574], ["O", 0.0563, 0.0981, 0.5384], ["Sr", 0.9607, 0.0107, 0.7915], ["Sr", 0.266, 0.3747, 0.5737], ["O", 0.186, 0.4021, 0.7661], ["O", 0.9469, 0.4819, 0.6851], ["Sr", 0.4376, 0.2317, 0.8752], ["O", 0.7754, 0.0118, 0.9509], ["Al", 0.4928, 0.2728, 0.5466], ["Sr", 0.9032, 0.2301, 0.514], ["Al", 0.1509, 0.2524, 0.8547], ["Al", 0.0324, 0.7315, 0.82], ["O", 0.7034, 0.7802, 0.7442], ["Al", 0.3062, 0.6643, 0.8114], ["O", 0.1261, 0.6637, 0.656], ["Sr", 0.771, 0.8694, 0.8759], ["Sr", 0.1599, 0.5463, 0.8919], ["O", 0.0726, 0.87, 0.8361], ["O", 0.6471, 0.2038, 0.9004], ["O", 0.4222, 0.322, 0.7602], ["O", 0.017, 0.4114, 0.5225], ["Al", 0.1307, 0.4647, 0.4906], ["O", 0.1463, 0.134, 0.4339], ["O", 0.9405, 0.7699, 0.7802], ["O", 0.4962, 0.2419, 0.4956], ["Al", 0.3184, 0.3836, 0.7909], ["O", 0.8439, 0.727, 0.6823], ["Al", 0.0947, 0.9852, 0.8689], ["O", 0.3615, 0.2945, 0.6377], ["Sr", 0.2576, 0.0826, 0.5109], ["O", 0.5578, 0.7461, 0.9609], ["O", 0.6546, 0.9307, 0.6785], ["Sr", 0.5394, 0.5717, 0.6178], ["Al", 0.4589, 0.068, 0.5858], ["Sr", 0.319, 0.6871, 0.6977], ["O", 0.7365, 0.6804, 0.8156], ["O", 0.4724, 0.0585, 0.6383], ["O", 0.3521, 0.2789, 0.4377], ["O", 0.2798, 0.271, 0.8244], ["O", 0.458, 0.8595, 0.7094], ["O", 0.4632, 0.332, 0.9557], ["Al", 0.0306, 0.5462, 0.5492], ["O", 0.2496, 0.7394, 0.5883], ["Al", 0.9512, 0.4829, 0.8366], ["Al", 0.0865, 0.5408, 0.6835], ["O", 0.8197, 0.1484, 0.5801], ["Sr", 0.4102, 0.8537, 0.9069], ["Al", 0.1966, 0.6201, 0.6135], ["O", 0.1055, 0.5158, 0.5917], ["Al", 0.4164, 0.1799, 0.6669], ["O", 0.3938, 0.8864, 0.4285], ["O", 0.7036, 0.6746, 0.8959], ["O", 0.5924, 0.9775, 0.5703], ["Al", 0.3264, 0.4245, 0.6611], ["Al", 0.2432, 0.097, 0.9261], ["O", 0.1061, 0.6535, 0.9783], ["Al", 0.369, 0.8805, 0.7511], ["O", 0.6355, 0.4554, 0.7376], ["O", 0.2548, 0.7041, 0.4519], ["O", 0.0748, 0.98, 0.6707], ["O", 0.8623, 0.3659, 0.9819], ["O", 0.4873, 0.5668, 0.9178], ["O", 0.3618, 0.872, 0.9815], ["O", 0.9664, 0.9824, 0.8984], ["O", 0.5732, 0.0385, 0.4467], ["O", 0.5856, 0.1992, 0.5788], ["O", 0.9907, 0.6265, 0.8547], ["Al", 0.9401, 0.0079, 0.9465], ["Al", 0.3376, 0.8496, 0.6068], ["O", 0.4933, 0.8137, 0.6225], ["O", 0.0445, 0.1134, 0.7383], ["Sr", 0.7203, 0.2601, 0.6404], ["O", 0.3973, 0.1114, 0.9382], ["O", 0.7034, 0.4614, 0.6242], ["O", 0.8121, 0.4639, 0.8573], ["O", 0.7034, 0.1064, 0.5105], ["O", 0.3724, 0.1838, 0.561], ["O", 0.4807, 0.4796, 0.4575], ["O", 0.1817, 0.4232, 0.6763], ["O", 0.9574, 0.8734, 0.9725], ["O", 0.1186, 0.6081, 0.728], ["O", 0.8935, 0.3668, 0.4257], ["O", 0.2994, 0.1138, 0.6929], ["O", 0.5051, 0.7257, 0.5488], ["O", 0.8674, 0.9513, 0.7181], ["O", 0.3669, 0.52, 0.8106], ["O", 0.9166, 0.6388, 0.56], ["Al", 0.6115, 0.1626, 0.4742], ["Al", 0.4367, 0.5471, 0.8646], ["Sr", 0.615, 0.0014, 0.7513], ["O", 0.4311, 0.4814, 0.6934], ["Sr", 0.2998, 0.7525, 0.5205], ["Sr", 0.7503, 0.9136, 0.4771], ["O", 0.3545, 0.957, 0.5716], ["O", 0.9047, 0.8903, 0.5362], ["O", 0.3002, 0.8863, 0.6534], ["O", 0.0869, 0.1162, 0.8396], ["Al", 0.5064, 0.9152, 0.6636], ["O", 0.0703, 0.5141, 0.4465], ["Al", 0.7868, 0.7951, 0.7866], ["O", 0.6, 0.113, 0.9751], ["O", 0.9616, 0.1625, 0.9568], ["Sr", 0.2655, 0.1375, 0.7646]]}, "definitions": "The barrier for holes is the channel's valence edge less the insulator's, and that for electrons is the insulator's conduction edge less the channel's. By our own rule, the glass's valence edge passes over one filled level for every 20 anions, which in oxides usually puts it 0.2 to 0.7 eV under the highest, and with nitrogen can put it further. Its conduction edge passes over up to as many empty levels that are spread over fewer than ten atoms.", "run_times": ["r²SCAN and HSE06 on the channel's crystal in our DFT code (8 atoms): 44 s on 16 vCPUs (Intel Xeon).", "melt, quench and vibrations of the glass with PET-MAD, 6 runs (115 atoms): 1,566 to 2,793 s each on 4 vCPUs (AMD EPYC).", "r²SCAN relaxation of the glass in our DFT code, 6 runs (115 atoms): 110 to 306 s each on 16 vCPUs (AMD EPYC, Intel Xeon).", "levels of the glass in our DFT code, once with HSE06 and twice with dielectric-dependent PBE0, 6 runs (115 atoms): 234 to 694 s each on 16 vCPUs (AMD EPYC, Intel Xeon).", "melt and quench of the insulator on the channel with PET-MAD, 10 runs (242 atoms): 986 to 2,566 s each on 16 vCPUs (AMD EPYC).", "r²SCAN relaxation of the stack in our DFT code, 10 runs (242 atoms): 253 to 791 s each on 16 vCPUs (AMD EPYC, Intel Xeon)."]}